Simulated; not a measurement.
{"step": "Al(C2H5)3* → Al(C2H5)2* + C2H5*", "covered_by": "Cl*, 6 in the cell, or 5.6 a nm²", "face": "RuAl(100)", "about": "Part of a network of reactions for the thermal atomic layer deposition of RuAl on itself. The slab was cut from the crystal at rev-vdW-DF2's lattice (a = 2.993 Å), and is 8.8 Å thick, with its lowest 57% of atoms held and Al outermost. In rev-vdW-DF2 it had the lowest surface energy of 8 endings of 5 low-index faces that aren't polar, each in its smallest cell, at chemical potentials midway between those of the film's equilibria with its two neighbouring solids. In rev-vdW-DF2's tests of this slab with Cl, CO and an adatom, a finer k-mesh than the energies' moved an energy of adsorption by up to 0.02 eV (0.9%), a wider cell (where the site was the same) by 0.02 eV (0.9%), and more held layers by 0.02 eV (1.2%), where the percentages are of those energies' mean size.", "method": "Plane-wave PAW DFT in our DFT code. rev-vdW-DF2 made the structures and vibrations, from starts that learned potentials proposed, and r²SCAN+rVV10, optB88-vdW and RPBE are single points on those structures. optB88-vdW is close kin to rev-vdW-DF2, so their agreement shows little. RPBE has no dispersion, so it binds large fragments too weakly, to the slab and to each other. A star marks what is adsorbed. Energies are electronic, with no zero-point energy unless they say so. PET-MAD ran with D3 dispersion. The slab is Al48Ru36, with its lowest 48 atoms held, in a cell of 1.07 nm² by 30 Å, with a dipole correction. Its k-mesh is 2×2 shifted for structures and 3×3 for energies, which are extrapolated from a Gaussian smearing of 0.2 eV. Each energy had a search for lower electronic states. rev-vdW-DF2's also tested for a magnet, and the other methods have spin only where it found one. In a bond or a structure the slab's atoms are marked (s) and the layer's (l), and z is from the slab's highest atom under the layer alone. Atoms count as bonded within 1.22 times the sum of their covalent radii plus 0.1 Å, and hollows of different stacking aren't told apart. Wavenumbers are with the slab held still, so by the reduced mass the stretch of a bond to one of its atoms is too low, by up to about half where that atom is much the lighter. The layer is held still too, so the stretch of a heavy atom's bond to one of its light atoms can be several times too low. The layer's copies are spectators, and whatever the equation names is added to them. Every structure has that same count, which stay whole on the slab but are arranged anew, and its energy is taken against the layer alone, as its own search arranged it, which needn't be the lowest way. What is added can squeeze the spectators into the rest of a small cell, which can cost more than on a wide face at this coverage. Only a metal atom that is added, bare or in a complex, may bond to spectators, and not if one of its ligands is their like. Any other bond to one counts as another species, and so as another step. Whether such a layer would form, or last at a process's temperature, isn't tested here. Each reactant and product is at its lowest found, in a cell of its own with the whole layer. But Al(C2H5)3* was sought by landing the free molecule, so a lower form may lie behind a barrier. A path may pass through such a form, and the values still count from the given one.", "the_layer_alone_in_rev-vdW-DF2": {"copies_by_their_bonds": {"Cl to 1 Al": 3, "Cl to 2 Al": 3}}, "search": "The learned potential PET-MAD began 18 scans and 40 guesses with the bonds half made, tried tops in 80 further arrangements of the spectators, and refined the lowest. DFT tried 2 of its lowest paths, and a lower one may exist. Moves between sites, of the spectators too, are taken to be faster than the step.", "known_errors": ["Against 15 barriers of small molecules on Ru, Rh, Ir and NiAl, derived from measurements (three are those of functionals that match molecular beams, one of them RPBE), the mean absolute error was 0.41 eV (46% of the mean size) in rev-vdW-DF2, 0.50 (55%) in r²SCAN+rVV10, 0.35 (39%) in optB88-vdW and 0.16 (18%) in RPBE. On average rev-vdW-DF2 put the 7 from the gas 0.56 eV (77%) too low, the 5 splittings on the surface 0.29 eV (31%) too low and the 3 recombinations 0.28 eV (22%) too high. In rev-vdW-DF2, 29 differences between them of over 0.2 eV (0.87 on average) were 58% off, and 86% had the right sign. So rev-vdW-DF2 missed our pass mark (0.2 eV and 25%, with differences under 50% off and 85% right in sign). RPBE met it. Trends between faces are barely tested. No measured case had a halogen, a precursor or a large ligand, or was on Mo or a silicide.", "In all 26 whole reactions that were checked against tabulated enthalpies (of metal halides, carbonyls and RuO₄), all four methods put the way from the gaseous precursor to the film too far uphill, by a mean 1.6 to 1.9 eV a molecule (47% to 57% of the mean size). Their spread doesn't show this error, and how it's shared among the steps is unknown.", "That check is of clean faces. Among spectators only two values were checked, water's binding among O on Ru and CO's barrier to burning among O on Rh (with 0.44 of a layer, against the measured 0.5), and the mean absolute error was 0.18 eV (20% of the mean size) in rev-vdW-DF2, 0.33 (37%) in r²SCAN+rVV10, 0.18 (21%) in optB88-vdW and 0.27 (30%) in RPBE. These are too few for a pass.", "A lower arrangement may exist. A fragment that is no step's reactant has seldom had such a start.", "Of 161 random states and tops on covered faces, a search twice as long from another seed found one lower by over 0.1 eV for 29 (18%), by 1.12 eV at most, and only a higher one for 25. It found one for 1 of the 2 that had none.", "In 14 random cases with no spin in the narrower cells, VASP's r²SCAN+rVV10 gave the saddles' heights over their two ends within 0.008 eV of this program's on average (1.0% of their mean size), and 0.04 eV at worst."], "outcome": "The top is a saddle that was converged on DFT's forces, with a negative curvature along its mode. DFT relaxations from its two sides gave the structures before and after it. Those could stop at 0.05 eV/Å, so either may be a shelf and no true minimum.", "top_above_the_reactants_eV": {"covered": {"rev-vdW-DF2": 0.3, "r²SCAN+rVV10": 0.4, "optB88-vdW": 0.26, "RPBE": 0.21, "range": "0.19 eV, 65% of their mean size (0.14 eV without RPBE)"}, "clean": {"rev-vdW-DF2": 0.79, "r²SCAN+rVV10": 0.95, "optB88-vdW": 0.74, "RPBE": 0.7}}, "top_above_the_free_molecule_eV": {"covered": {"rev-vdW-DF2": -1.46, "r²SCAN+rVV10": -1.57, "optB88-vdW": -1.67, "RPBE": 0.09, "range": "1.76 eV, 147% of their mean size (0.21 eV without RPBE)", "signs": "differ, but only by RPBE's"}, "clean": {"rev-vdW-DF2": -0.9, "r²SCAN+rVV10": -0.94, "optB88-vdW": -0.95, "RPBE": 0.4}}, "rise_of_the_top_from_the_clean_face_eV": {"rev-vdW-DF2": -0.56, "r²SCAN+rVV10": -0.62, "optB88-vdW": -0.72, "RPBE": -0.32, "range": "0.40 eV, 72% of their mean size (0.16 eV without RPBE)", "signs": "agree"}, "rates": {"about": "By transition-state theory, at kT/h over the highest in free energy of the top and the two sides, with no tunnelling, diffusion or count of equivalent paths. Where two fragments meet, a constant is per site, and is to be multiplied by both coverages. The adsorbate's atoms vibrate harmonically on a rigid slab, with imaginary modes and those under 50 cm⁻¹ raised to that, which understates the entropy of what is loosely bound. They leave out the layer's own vibrations and the entropy of its arrangements. The products apart have no energy here, so no rise to them is counted.", "°C": [200, 300, 400], "forward": {"rev-vdW-DF2_zero_point_change_to_the_top_eV": -0.03, "rev-vdW-DF2_prefactor_over_the_top_at_300_°C_per_s": "1.3e+13", "log10_rate_constant_per_s": {"rev-vdW-DF2": [10.2, 10.7, 11.1], "r²SCAN+rVV10": [9.1, 9.8, 10.4], "optB88-vdW": [10.5, 11.0, 11.4], "RPBE": [11.2, 11.5, 11.8], "range": [2.1, 1.7, 1.4], "range_without_RPBE": [1.4, 1.2, 1.0]}}, "from_the_gas": {"about": "Of an ideal gas that is trapped at every collision, and then either leaves or takes this step, on 15 sites a nm². It assumes a free way to where the path begins, which may be a ready hole in the layer, so the real chance may be orders of magnitude lower.", "collisions_per_site_and_s_at_10_Pa": [7600.0, 6900.0, 6300.0], "log10_chance_per_collision_if_the_way_in_is_free": {"rev-vdW-DF2": [0.0, 0.0, 0.0], "r²SCAN+rVV10": [0.0, 0.0, 0.0], "optB88-vdW": [0.0, 0.0, 0.0], "RPBE": [-7.9, -7.5, -7.2], "range": [7.9, 7.5, 7.2], "range_without_RPBE": [0.0, 0.0, 0.0]}}}, "in_rev-vdW-DF2": {"apart": {"Al(C2H5)3*": "C to 1 Al; Al to a spectator's Cl"}, "along_the_path": {"before": {"eV_against_the_top_on_the_structures_mesh": -0.24, "parting_Al1–C9_Å": 2.46, "bonded": "C to 1 Al; Al to a spectator's Cl"}, "top": {"eV_against_the_top_on_the_structures_mesh": 0.0, "parting_Al1–C9_Å": 3.42, "bonded": "C to 1 Al; Al to a spectator's Cl"}, "after": {"eV_against_the_top_on_the_structures_mesh": -0.7, "parting_Al1–C9_Å": 4.62, "bonded": "C to 1 Al; Al to a spectator's Cl (×2)"}}, "at_the_top": {"bonds_to_the_slab_Å": {"C9–Al(s)": [2.03]}, "own_bonds_Å": {"Al1–C2": 1.95, "C2–C5": 1.54, "C9–C12": 1.53, "Al1–C16": 1.96, "C16–C19": 1.54}, "bader_charge_e": 0.09, "bader_charges_e": {"Al1": 2.21, "C2": -0.69, "C5": 0.04, "C9": -0.63, "C12": 0.03, "C16": -0.7, "C19": 0.02}, "work_function_eV": {"the_layer_alone": 5.76, "with_it": 4.68}, "wavenumbers_cm-1": "64i 31 55 72 83 85 96 100 115 132 153 178 210 215 221 240 260 341 424 539 568 588 607 668 878 879 905 915 926 940 966 991 992 1130 1156 1183 1198 1203 1213 1354 1361 1362 1370 1373 1390 1429 1436 1447 1450 1454 1460 2828 2840 2897 2911 2911 2933 2936 2942 2949 2968 2991 2995 3002 3005 3006", "to_the_nearest_spectators_Å": ["Al1–Cl(l) 2.23", "H22–Cl(l) 2.82", "H14–Cl(l) 2.96"], "structure_Å": "Al1 0.00 0.00 3.51; C2 0.80 0.05 5.29; H3 0.22 0.74 5.92; H4 0.62 -0.95 5.73; C5 2.30 0.40 5.35; H6 2.91 -0.30 4.75; H7 2.68 0.35 6.39; H8 2.50 1.41 4.97; C9 1.75 -2.57 2.08; H10 0.71 -2.27 2.34; H11 2.39 -1.68 2.25; C12 2.21 -3.69 3.01; H13 1.60 -4.60 2.90; H14 3.25 -3.98 2.80; H15 2.18 -3.40 4.08; C16 -1.64 -0.94 2.99; H17 -2.45 -0.21 2.81; H18 -1.53 -1.51 2.04; C19 -2.03 -1.92 4.11; H20 -2.21 -1.39 5.05; H21 -1.24 -2.67 4.30; H22 -2.95 -2.47 3.85; Al(s) 1.77 -2.89 0.08; Cl(l) 1.41 1.08 2.16; Cl(l) -5.10 -1.88 2.13; Cl(l) 5.64 -5.44 1.82"}}, "notes": ["Al(C2H5)3* is bound differently on the clean face (Al to 4 Al and 1 Ru; C to 1 Al (×2)), so the two faces' values are of unlike states.", "The two faces' tops are bound in unlike ways, so their difference includes a change of path."], "doubts": ["The barrier to getting through the layer from the gas has no estimate here, and may be what limits this step."], "run_times": ["a search for a fragment's layers with the learned potential PET-MAD (104 atoms): 2,814 s on 16 vCPUs (AMD EPYC).", "anneals by molecular dynamics, and relaxations with a learned potential, and not DFT (90 atoms): 114 s on one shared H100.", "relaxations with a learned potential, and not DFT (90 atoms): 2 s on one shared H100.", "rev-vdW-DF2 relaxation of a slab in our DFT code, 5 runs (90 atoms): 58 to 110 s each on 16 vCPUs (AMD EPYC, Intel Xeon).", "rev-vdW-DF2 single point on a slab in our DFT code, with a search for lower electronic states, 4 runs (90 to 112 atoms): 48 to 313 s each on 16 vCPUs (AMD EPYC, Intel Xeon).", "a search for a fragment's poses with the learned potential PET-MAD (106 atoms): 1,202 s on 16 vCPUs (AMD EPYC).", "a search for a step's saddles with the learned potential PET-MAD, 2 runs (106 to 112 atoms): 2,076 to 2,802 s each on 16 vCPUs (AMD EPYC, Intel Xeon).", "a search for a fragment's poses among spectators with the learned potential PET-MAD (112 atoms): 946 s on 16 vCPUs (AMD EPYC).", "rev-vdW-DF2 search for a saddle and its ends in our DFT code, with the learned potential PET-MAD choosing the steps (112 atoms): 595 s on 16 vCPUs (AMD EPYC).", "r²SCAN+rVV10 single point on a slab in our DFT code, with a search for lower electronic states, 2 runs (90 to 112 atoms): 222 to 437 s each on 16 vCPUs (Intel Xeon).", "optB88-vdW single point on a slab in our DFT code, with a search for lower electronic states, 2 runs (90 to 112 atoms): 161 to 208 s each on 16 vCPUs (Intel Xeon).", "RPBE single point on a slab in our DFT code, with a search for lower electronic states, 2 runs (90 to 112 atoms): 31 to 63 s each on 16 vCPUs (AMD EPYC, Intel Xeon).", "rev-vdW-DF2 force constants of an adsorbate by finite differences in our DFT code, 4 runs (112 atoms): 402 to 1,693 s each on 16 vCPUs (AMD EPYC, Intel Xeon)."]}